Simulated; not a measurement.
{"material": "amorphous SiO₂/largely crystalline HfO₂ with an oxide layer of 75% Zr and 25% Lu", "family": "dipole layers between amorphous silica and largely crystalline hafnia", "design": {"dopant": "Zr", "codopant": "Lu", "share": 25}, "added_cations_1e14_per_cm2": {"Lu": 1.81, "Zr": 5.44}, "method": "Learned potentials made this structure. NEP89 quenched the two films, and PET-MAD relaxed them, and then, with every mass set to 25 u, melted the middle of the stack at 5000 K, held it at 3200 K for 4.5 ps, cooled it to 1400 K in 9 ps and then to 100 K, and relaxed it. r²SCAN at 500 eV (PAW, Γ point, dipole correction) then relaxed it for up to 12 steps, towards 0.12 eV/Å. Atoms tagged 0 stayed where the potentials put them, and those tagged 2 moved as one body. The undoped stacks' and crystalline oxides' values were calculated beforehand in the DFT code, with the same PAW files. A threshold shift is the vacuum step of a blank, which is the same stack with a layer of HfO₂, less this stack's.", "check_against_measurements": "This method missed its check: for six elements, differences between mean shifts were 0.32 V off, where 0.25 was allowed and predicting no change gives 0.44. That supports a large change's direction, and not its size. The other quantities are unchecked. No measured shift was compared for Lu. No measured shift was compared for Zr.", "limits": "There is no silicon channel, gate metal or fixed charge, and the layer was put at the interface by hand. The potentials have no explicit long-range electrostatics. PET-MAD's energies favour large dipoles more than r²SCAN's do, so it probably exaggerates differences between layers. The slab's free faces can set its gap. The melt's height is fixed by an assumed volume for each oxide, which the added thickness mostly repeats.", "note": "This is one small glass. Its step scatters from glass to glass by 0.6 to 1.2 V, depending on the layer, so only the mean of many is a prediction. A state's shares are as the DFT code divides it among the atoms, and another division would give other shares.", "zero_of_the_shifts": "The blank only adds HfO₂ to HfO₂, which should shift nothing, yet its vacuum step lies 0.26 ± 0.05 V from that of the stack with no layer, for an unknown cause. So the zero of these shifts is unsure by about that much, and those from the blank were mostly more negative than the measured ones. This layer's mean shift is negative from the blank and positive from the stack with no layer, so the calculation doesn't show which way it moves a threshold.", "threshold_shift_of_all_cells_V": {"mean": -0.093, "standard_error": 0.061, "cells": 127, "mean_from_the_stack_with_no_layer": 0.165}, "r2SCAN": {"vacuum_step_hafnia_less_silica_eV": -1.561, "slab_gap_eV": 3.704, "highest_filled_state_shares": {"O": 0.96, "Si": 0.0, "Hf": 0.04, "Zr": 0.0, "Lu": 0.0}, "lowest_empty_state_shares": {"O": 0.34, "Si": 0.0, "Hf": 0.16, "Zr": 0.49, "Lu": 0.0}, "threshold_shift_V": 0.209, "largest_force_left_eV_per_angstrom": 0.1, "dopants": {"Lu": {"effective_coordination_number": 4.37, "oxygen_bond_angstrom": 2.161, "share_of_its_oxygens_on_Si": 0.56, "share_of_its_oxygens_on_Hf": 0.44}, "Zr": {"effective_coordination_number": 5.17, "oxygen_bond_angstrom": 2.074, "share_of_its_oxygens_on_Si": 0.31, "share_of_its_oxygens_on_Hf": 0.65}}, "Si_O_Si_bridges": 40, "oxygens_on_one_Si": 16, "O_O_bonds": 0}, "structure_from_the_learned_potentials": {"cell_angstrom": [10.5, 10.5, 29.0], "elements": "O O O O Si O O Si O Si O Si O O O O O Si Si O O Si Si Si O Si O O O Si O O O Si Si O O O Si O Si O O Si O Si O O Si O O O O O Si O O O O O O Si O Si Si O O O Si O O Si O O Hf O O O O O Hf O Hf Hf O O O Hf Hf O Hf Hf O O Hf Hf O O O O O O O O O Hf O O Hf Hf O O O O O O O Hf O O O Hf Hf Hf O Hf Hf O O O Hf O O O Hf O O O Hf O Hf O Hf O O Zr O Zr Zr O O O O Lu O Zr O O Zr O Zr O O O O Lu O", "tags": "11101010110011101010101001111111010100000111000000000001100111001111000111221212221211212222211111112212122121221211212111211122221221122111212211111111111111111111111", "positions_angstrom": [[2.426, 6.043, 11.789], [7.847, 8.032, 9.964], [9.744, 1.099, 12.176], [5.884, 2.443, 5.593], [2.337, 1.965, 11.18], [0.564, 1.267, 5.508], [7.186, 1.271, 12.08], [8.22, 1.629, 8.393], [8.987, 5.892, 9.1], [2.248, 4.824, 10.736], [4.979, 0.571, 7.358], [3.121, 4.092, 7.775], [5.388, 9.718, 12.08], [0.524, 9.575, 9.654], [0.609, 4.672, 10.431], [8.508, 2.124, 5.353], [10.331, 2.572, 14.668], [9.2, 8.319, 5.97], [1.462, 8.415, 9.076], [8.0, 7.351, 5.364], [5.636, 0.82, 10.029], [5.835, 0.018, 8.611], [8.397, 7.775, 11.469], [1.862, 1.843, 8.87], [3.276, 1.653, 5.724], [4.4, 7.862, 9.119], [8.488, 2.069, 9.95], [3.063, 4.83, 9.294], [8.366, 4.502, 14.824], [10.254, 5.98, 10.074], [8.794, 3.401, 12.429], [0.876, 6.999, 9.585], [7.012, 6.582, 7.641], [9.498, 3.78, 13.847], [3.934, 6.487, 6.262], [3.001, 8.593, 9.575], [9.583, 1.3, 7.59], [5.411, 6.386, 5.568], [4.66, 1.943, 6.542], [0.157, 7.94, 5.321], [6.974, 6.236, 6.04], [2.141, 0.763, 12.184], [3.219, 1.788, 9.802], [8.56, 1.974, 11.597], [1.915, 0.639, 7.778], [9.534, 1.0, 5.986], [1.792, 3.168, 7.907], [2.84, 7.321, 5.403], [8.152, 7.243, 8.601], [7.395, 0.229, 8.205], [2.162, 9.77, 5.517], [4.149, 7.168, 7.704], [7.429, 4.682, 5.721], [3.195, 5.057, 6.488], [1.643, 8.293, 5.9], [4.769, 1.72, 12.601], [4.938, 6.964, 10.312], [9.048, 9.944, 5.719], [7.467, 2.858, 7.635], [7.19, 7.477, 12.524], [4.783, 6.899, 14.179], [5.713, 0.723, 11.664], [4.41, 3.12, 7.632], [1.981, 0.748, 6.133], [4.405, 5.354, 14.522], [0.902, 1.804, 10.189], [5.529, 8.976, 8.787], [2.532, 3.486, 11.661], [7.337, 3.072, 6.027], [9.196, 7.953, 7.573], [1.437, 8.235, 7.497], [4.819, 2.521, 14.019], [2.548, 1.442, 18.583], [8.796, 0.112, 17.606], [2.244, 0.42, 23.252], [0.491, 6.819, 23.676], [6.375, 9.617, 14.879], [2.247, 9.667, 21.667], [8.287, 2.431, 16.814], [5.745, 9.674, 21.664], [9.243, 0.421, 23.249], [5.744, 7.147, 21.865], [6.926, 3.839, 16.271], [5.744, 0.424, 23.248], [2.886, 3.925, 17.273], [1.327, 10.433, 15.987], [5.744, 1.897, 21.858], [8.731, 0.073, 19.668], [7.495, 8.261, 22.147], [7.495, 4.378, 23.621], [5.744, 5.673, 23.252], [0.496, 3.006, 22.15], [3.995, 4.378, 23.624], [7.516, 1.685, 19.767], [7.057, 0.477, 16.287], [1.886, 10.38, 19.714], [5.81, 3.912, 18.099], [3.111, 5.387, 19.424], [1.135, 8.569, 12.309], [2.318, 9.2, 18.232], [0.494, 4.376, 23.621], [9.245, 7.142, 21.855], [6.341, 9.444, 17.406], [7.497, 6.821, 23.674], [0.61, 2.472, 17.086], [7.495, 3.011, 22.147], [2.244, 7.139, 21.861], [0.116, 0.625, 19.667], [3.993, 8.259, 22.151], [9.275, 6.388, 15.929], [7.494, 9.629, 23.622], [0.493, 9.626, 23.618], [8.259, 5.075, 17.36], [2.244, 1.89, 21.86], [3.868, 9.211, 16.038], [3.928, 8.133, 20.068], [3.992, 6.819, 23.679], [2.318, 3.422, 19.141], [9.245, 1.892, 21.86], [1.969, 7.46, 14.581], [2.752, 6.809, 17.366], [0.986, 6.813, 13.066], [3.994, 3.01, 22.149], [2.314, 7.302, 19.315], [5.271, 5.211, 15.932], [4.367, 5.381, 17.844], [2.244, 5.67, 23.253], [5.744, 4.425, 21.666], [3.993, 1.57, 23.675], [3.995, 9.628, 23.625], [5.536, 8.085, 16.023], [7.493, 1.571, 23.673], [9.242, 9.67, 21.664], [8.742, 0.046, 14.955], [5.593, 1.985, 19.183], [9.245, 4.419, 21.663], [0.494, 1.568, 23.679], [4.791, 0.166, 19.367], [5.664, 8.901, 19.258], [0.784, 8.35, 20.057], [9.244, 5.672, 23.247], [4.059, 2.936, 20.059], [0.495, 8.256, 22.147], [2.246, 4.418, 21.668], [10.445, 7.689, 16.806], [8.158, 8.782, 14.057], [9.66, 7.381, 14.174], [9.711, 3.708, 17.901], [0.489, 10.224, 11.525], [5.504, 1.44, 17.227], [0.268, 4.84, 13.848], [2.85, 5.052, 14.772], [5.374, 7.176, 17.931], [3.404, 0.727, 16.662], [3.496, 2.209, 14.985], [1.809, 8.333, 16.288], [9.0, 9.124, 12.124], [7.532, 7.43, 15.62], [1.547, 3.795, 15.522], [6.212, 2.301, 14.935], [10.153, 0.929, 16.123], [0.364, 3.643, 19.57], [0.23, 4.921, 16.625], [4.934, 4.128, 13.607], [9.598, 6.616, 11.48], [5.047, 7.738, 12.183], [7.538, 8.887, 19.936]]}, "structure_after_r2SCAN": {"cell_angstrom": [10.5, 10.5, 29.0], "elements": "O O O O Si O O Si O Si O Si O O O O O Si Si O O Si Si Si O Si O O O Si O O O Si Si O O O Si O Si O O Si O Si O O Si O O O O O Si O O O O O O Si O Si Si O O O Si O O Si O O Hf O O O O O Hf O Hf Hf O O O Hf Hf O Hf Hf O O Hf Hf O O O O O O O O O Hf O O Hf Hf O O O O O O O Hf O O O Hf Hf Hf O Hf Hf O O O Hf O O O Hf O O O Hf O Hf O Hf O O Zr O Zr Zr O O O O Lu O Zr O O Zr O Zr O O O O Lu O", "tags": "11101010110011101010101001111111010100000111000000000001100111001111000111221212221211212222211111112212122121221211212111211122221221122111212211111111111111111111111", "positions_angstrom": [[2.474, 6.012, 11.774], [7.844, 8.022, 9.964], [9.732, 1.03, 12.159], [5.884, 2.443, 5.593], [2.327, 1.937, 11.173], [0.564, 1.267, 5.508], [7.188, 1.223, 12.057], [8.22, 1.629, 8.393], [9.001, 5.887, 9.073], [2.266, 4.794, 10.727], [4.979, 0.571, 7.358], [3.121, 4.092, 7.775], [5.44, 9.642, 12.031], [0.542, 9.557, 9.662], [0.625, 4.661, 10.43], [8.508, 2.124, 5.353], [10.32, 2.468, 14.63], [9.2, 8.319, 5.97], [1.479, 8.4, 9.075], [8.0, 7.351, 5.364], [5.616, 0.811, 10.017], [5.835, 0.018, 8.611], [8.384, 7.717, 11.456], [1.862, 1.843, 8.87], [3.276, 1.653, 5.724], [4.417, 7.859, 9.112], [8.488, 2.058, 9.942], [3.078, 4.815, 9.292], [8.365, 4.38, 14.801], [10.266, 5.96, 10.047], [8.806, 3.344, 12.396], [0.896, 6.982, 9.584], [7.012, 6.582, 7.641], [9.502, 3.686, 13.821], [3.934, 6.487, 6.262], [3.017, 8.576, 9.584], [9.583, 1.3, 7.59], [5.411, 6.386, 5.568], [4.66, 1.943, 6.542], [0.157, 7.94, 5.321], [6.974, 6.236, 6.04], [2.137, 0.733, 12.18], [3.216, 1.773, 9.801], [8.56, 1.922, 11.575], [1.915, 0.639, 7.778], [9.534, 1.0, 5.986], [1.792, 3.168, 7.907], [2.84, 7.321, 5.403], [8.152, 7.243, 8.601], [7.395, 0.229, 8.205], [2.162, 9.77, 5.517], [4.149, 7.168, 7.704], [7.429, 4.682, 5.721], [3.195, 5.057, 6.488], [1.643, 8.293, 5.9], [4.757, 1.623, 12.551], [4.965, 6.942, 10.287], [9.048, 9.944, 5.719], [7.467, 2.858, 7.635], [7.181, 7.376, 12.5], [4.815, 6.752, 14.171], [5.731, 0.657, 11.634], [4.41, 3.12, 7.632], [1.981, 0.748, 6.133], [4.408, 5.208, 14.482], [0.899, 1.805, 10.186], [5.54, 8.972, 8.777], [2.534, 3.457, 11.658], [7.337, 3.072, 6.027], [9.196, 7.953, 7.573], [1.437, 8.235, 7.497], [4.829, 2.406, 13.97], [2.496, 1.217, 18.463], [8.811, -0.067, 17.525], [2.164, 0.144, 23.128], [0.412, 6.543, 23.552], [6.365, 9.454, 14.847], [2.168, 9.391, 21.543], [8.271, 2.273, 16.77], [5.665, 9.398, 21.54], [9.164, 0.146, 23.126], [5.665, 6.872, 21.741], [6.919, 3.694, 16.231], [5.664, 0.148, 23.124], [2.888, 3.718, 17.178], [1.315, 10.272, 15.896], [5.664, 1.622, 21.734], [8.705, -0.177, 19.573], [7.416, 7.985, 22.024], [7.415, 4.103, 23.497], [5.664, 5.398, 23.129], [0.416, 2.731, 22.026], [3.916, 4.102, 23.5], [7.452, 1.415, 19.67], [7.045, 0.311, 16.248], [1.873, 10.169, 19.619], [5.804, 3.711, 18.051], [3.009, 5.162, 19.316], [1.124, 8.504, 12.31], [2.246, 8.975, 18.148], [0.415, 4.101, 23.497], [9.165, 6.866, 21.731], [6.336, 9.285, 17.378], [7.418, 6.545, 23.551], [0.597, 2.316, 17.051], [7.416, 2.735, 22.023], [2.165, 6.864, 21.738], [0.092, 0.382, 19.633], [3.914, 7.983, 22.028], [9.28, 6.242, 15.922], [7.415, 9.353, 23.499], [0.413, 9.35, 23.494], [8.233, 4.914, 17.329], [2.165, 1.614, 21.736], [3.874, 9.052, 15.998], [3.84, 7.889, 19.945], [3.913, 6.544, 23.556], [2.245, 3.186, 19.019], [9.166, 1.617, 21.736], [2.034, 7.322, 14.49], [2.789, 6.622, 17.25], [0.974, 6.727, 13.026], [3.914, 2.734, 22.025], [2.213, 7.069, 19.186], [5.251, 5.035, 15.902], [4.357, 5.181, 17.814], [2.164, 5.394, 23.129], [5.664, 4.15, 21.542], [3.914, 1.294, 23.552], [3.916, 9.352, 23.501], [5.538, 7.914, 15.995], [7.414, 1.295, 23.549], [9.162, 9.394, 21.541], [8.729, -0.091, 14.907], [5.534, 1.77, 19.101], [9.166, 4.144, 21.54], [0.415, 1.292, 23.555], [4.704, -0.042, 19.278], [5.599, 8.699, 19.193], [0.688, 8.095, 19.947], [9.164, 5.397, 23.123], [3.978, 2.711, 19.942], [0.416, 7.98, 22.023], [2.167, 4.143, 21.544], [10.505, 7.49, 16.794], [8.152, 8.64, 14.047], [9.676, 7.262, 14.18], [9.662, 3.529, 17.866], [0.495, 10.169, 11.538], [5.466, 1.253, 17.149], [0.266, 4.75, 13.833], [2.853, 4.9, 14.7], [5.372, 6.985, 17.875], [3.376, 0.572, 16.545], [3.504, 2.081, 14.912], [1.834, 8.173, 16.203], [8.986, 9.045, 12.144], [7.539, 7.287, 15.617], [1.537, 3.674, 15.479], [6.209, 2.162, 14.884], [10.147, 0.782, 16.062], [0.308, 3.36, 19.539], [0.214, 4.758, 16.616], [4.97, 4.01, 13.557], [9.596, 6.572, 11.455], [5.013, 7.67, 12.177], [7.487, 8.654, 19.829]]}, "run_times": ["melt and quench of 2 cells with the learned potential PET-MAD, 64 runs (167 atoms): 2,313 to 8,141 s each on 4 vCPUs (AMD EPYC, Intel Xeon).", "r²SCAN relaxation, 128 runs (167 atoms): 123 to 738 s each on 16 vCPUs (AMD EPYC, Intel Xeon).", "HSE06 single point, 4 runs (167 atoms): 659 to 696 s each on 16 vCPUs (AMD EPYC)."]}